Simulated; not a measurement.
{"formula": "UHf2Se6", "space_group": "C2/m", "property": "band gap", "method": {"name": "HSE06, without phonons or spin–orbit coupling", "program": "dft", "known_error": "We have no test on such magnets, and in our tests on four magnetic dioxides of actinides HSE06 missed the measured gap by 0.3 eV on average."}, "notes": ["The least direct gap is taken within one spin.", "HSE06 with spin–orbit coupling isn't set up here for magnets.", "Spin–orbit coupling, which is left out, splits a partly filled f shell, and may change this gap markedly.", "Coordinates of k are in the reciprocal axes of the conventional cell.", "The remaining notes are on the crystal's structure and ground state.", "A partly filled 5f shell has several states in r²SCAN, and a calculation can end in one that is up to 0.1 eV per atom above the lowest, with another gap and another ranking of the magnetic orders.", "The ground state's moments on uranium are the spins alone, without the orbital moments that spin–orbit coupling brings. The real moments on uranium, and their order, may be quite different, or they may vanish.", "r²SCAN puts the filled 5f levels of uranium too high and the empty ones too low, which can close a gap, and then makes its magnetic order unreliable.", "r²SCAN+rVV10 can give a metal moments that are too large, or that the real one lacks, and can choose the wrong order."], "caution": "The crystal's structure or ground state is in some doubt; see the notes after the results.", "structure": {"cell": {"a": 16.807, "b": 3.874, "c": 7.769, "beta": 102.61}, "sites": [["U", "2a", 0, 0, 0], ["Hf", "4i", 0.3295, 0, 0.6577], ["Se", "4i", 0.1721, 0, 0.1028], ["Se", "4i", 0.1678, 0, 0.5815], ["Se", "4i", 0.4922, 0, 0.7357]], "relaxed_in": "r²SCAN+rVV10", "starting_structure": "a calculated one from the Alexandria database"}, "values": {"band_gap_eV": 1.27, "gap_type": "indirect", "valence_top_at": "Γ", "conduction_bottom_at": "zone-boundary point k = (1, 0, 0)", "least_direct_gap_eV": 1.39, "least_direct_gap_at": "Γ", "band_gap_with_spin_orbit_eV": null}, "ground_state": {"method": "r²SCAN+rVV10", "program": "dft", "energy_above_hull_meV_per_atom": 49, "band_gap_eV": 0.0, "band_gap_with_spin_orbit_eV": 0.0, "magnetic_order": "ferromagnetic", "kind_of_order_is_decided_in_this_method": false}, "notes_on_the_results": {"notes": ["Both edges belong to the majority spin.", "HSE06 was started in more than one way, since it can stay in whichever state of an open shell it begins with.", "The run that is given began from a filling of the orbitals that a search in PBEsol+U had found, with a U on the d or f orbitals in its semilocal first stage alone.", "It ends 3.9 meV per atom below the state that HSE06 reaches from r²SCAN+rVV10's moments alone, on the same structure.", "The structure was relaxed as a metal's, since r²SCAN+rVV10 leaves it no gap.", "The remaining notes are on the crystal's structure and ground state.", "The magnetic order is undecided, since the lowest states are too close to rank with confidence."]}, "run_times": {"this_property": ["HSE06 single point with band energies (9 atoms, 80 k-points, bands at 11 k-points, spin-polarised): 25 min on 16 vCPUs (Intel Xeon).", "HSE06 single point with band energies (9 atoms, 80 k-points, bands at 11 k-points, spin-polarised): 11 min on 32 vCPUs (Intel Xeon).", "PBEsol+U single point, 2 runs (9 atoms, 10 k-points, spin-polarised): 9 to 97 s each on 4 vCPUs (Intel Xeon).", "PBEsol+U search for the lowest filling of the orbitals (9 atoms, 10 k-points, spin-polarised, light settings): 2.2 min on 4 vCPUs (Intel Xeon).", "Together these used 13 vCPU-hours."]}}